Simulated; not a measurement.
{"formula": "Pb3Ga3Ge2SbO14", "space_group": "P321", "property": "band gap", "method": {"name": "HSE06, without phonons or spin–orbit coupling, but for the values that name the coupling", "program": "dft", "known_error": "In our tests on 56 compounds of Tl, Pb or Bi, HSE06 without spin–orbit coupling missed the measured gap by 0.5 eV on average, and was usually too wide."}, "notes": ["HSE06's band edges were sought on its k-mesh, at points where the ground state's bands lie at or near their edges, and where its own levels pointed to a narrower gap. So a place that symmetry doesn't fix is usually taken from those bands, and is only rough.", "The change that spin–orbit coupling makes to the gap is from HSE06 made self-consistent with it.", "In our tests on 16 gaps under 4 eV, HSE06 with the coupling was 0.2 eV narrower than measured on average, and it can be 1 eV narrower in an ionic crystal.", "Coordinates of k are in the reciprocal axes of the conventional cell."], "structure": {"cell": {"a": 8.465, "c": 5.126}, "sites": [["Pb", "3e", 0.4207, 0, 0], ["Ga", "3f", 0.7523, 0, 0.5], ["Ge", "2d", "1/3", "2/3", 0.4758], ["Sb", "1a", 0, 0, 0], ["O", "2d", "1/3", "2/3", 0.8114], ["O", "6g", 0.0903, 0.2164, 0.7692], ["O", "6g", 0.1655, 0.7041, 0.3308]], "relaxed_in": "r²SCAN", "starting_structure": "a calculated one from the Materials Cloud three-dimensional crystals database, as copied in the data set Massive Atomic Diversity"}, "values": {"band_gap_eV": 3.87, "gap_type": "indirect", "valence_top_at": "near k = (0, 0, 0.2)", "conduction_bottom_at": "A", "least_direct_gap_eV": 4.07, "least_direct_gap_at": "near k = (0, 0, 0.44)", "band_gap_with_spin_orbit_eV": 3.63, "least_direct_gap_with_spin_orbit_eV": 3.83}, "ground_state": {"method": "r²SCAN", "program": "dft", "energy_above_hull_meV_per_atom": 0, "band_gap_eV": 3.09, "band_gap_with_spin_orbit_eV": 2.86, "magnetic_order": "none"}, "run_times": {"this_property": ["HSE06 single point with band energies, 2 runs (23 atoms): 38 s (16 k-points, bands at 2 k-points) and 78 s (36 k-points, bands at 4 k-points) on 16 vCPUs (AMD EPYC).", "HSE06+SOC single point with band energies (23 atoms, 16 k-points, bands at 2 k-points): 3.3 min on 32 vCPUs (AMD EPYC).", "Together these used 2.3 vCPU-hours."]}}